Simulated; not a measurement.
{"formula": "TiOF", "space_group": "Pmmn", "property": "Bader charges", "method": {"name": "r²SCAN+U+rVV10 (U = 1.4 eV on Ti), with Bader's analysis of the density", "program": "our DFT code", "known_error": "In our tests on over 100 crystals, our DFT code's and VASP's mean charges of an element differed by 0.01 e in the median, and by about 0.3 e at most, in perchlorates, where our DFT code's match a calculation with all the electrons."}, "notes": ["A Bader charge is not an oxidation state: in a salt it's usually smaller, and in an alloy it also counts how the atoms share the space.", "Our own script averages the atoms' charges, and gives any maximum of the density on a bond between two like atoms of a non-metal or metalloid to those atoms.", "The remaining notes are on the crystal's structure and ground state.", "r²SCAN+U+rVV10 can choose the wrong magnetic order, or give one to a crystal that really has none.", "A U can give moments to a compound with one d electron that really has none, as it does the metal SrVO₃, and VO₂, whose ions really pair."], "structure": {"origin_choice": 2, "cell": {"a": 3.284, "b": 3.767, "c": 5.47}, "sites": [["Ti", "2a", 0.25, 0.25, 0.1796], ["O", "2b", 0.25, 0.75, 0.0773], ["F", "2b", 0.25, 0.75, 0.6008]], "relaxed_in": "r²SCAN+U+rVV10 (U = 1.4 eV on Ti)", "starting_structure": "a calculated one from the Open Quantum Materials Database"}, "values": {"mean_charges_e": {"Ti": 2.11, "O": -1.32, "F": -0.79}, "mean_basin_volumes_Å3": {"Ti": 8.4, "O": 12.3, "F": 13.1}}, "ground_state": {"method": "r²SCAN+U+rVV10", "program": "our DFT code", "energy_above_hull_meV_per_atom": 21, "magnetic_order": "antiferromagnetic"}, "notes_on_the_results": {"notes": ["The remaining notes are on the crystal's structure and ground state.", "The crystal lies 21 meV per atom above another structure of this formula, one from our own calculations in space group Pmn2_1."]}, "run_times": {"this_property": ["Our DFT code, r²SCAN+U+rVV10 single point with Bader charges (12 atoms, 280 k-points, spin-polarised): 28 s on 16 vCPUs (Intel Xeon)."]}}